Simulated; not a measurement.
{"formula": "Ta4Nb5Pd2", "space_group": "P-1", "property": "orbital make-up of the electronic states", "method": {"name": "r²SCAN, with Löwdin's projections of the states", "program": "our DFT code", "known_error": "In our tests on 61 crystals, our DFT code and VASP agreed within 0.05 eV on a centre and 1 point on a share nine times in ten, but another choice of orbitals often changes a share by 10 to 60% of itself, and typically moves a centre by 0.1 eV, or by 0.3 for an early metal's d and 0.7 for a metal's p."}, "notes": ["Our DFT code projects the states on free atoms' orbitals, made orthogonal by Löwdin's method, and our own script averages over energy, so counts and shares are approximate.", "A shell's centre is the mean energy of the middle 80% of its filled states, over all its element's atoms, and its marks are the means around their 10% and 90% points. Its count includes its share of the bonds, so a formally empty shell has one too.", "Energies are from the Fermi level, and states are counted down to −12 eV, or −17 for Ta 5d and Nb 4d. A shell may have gaps between its marks, so its centre is a mean and needn't be a level. Weight in a distant band can pull a mark far out, and the centre too.", "Densities of states are of both spins, and are converged to about 5%, except beside narrow peaks and in dips. Those at the Fermi level are averaged over about 0.1 eV, so beside a steep edge they take in its tail.", "The rest of the states lies in shells that aren't named, such as most elements' outer s, or in no orbital, as between the atoms. Most metals' empty p shells aren't projected on, so their neighbours' counts and shares take in part of that weight.", "These states are calculated without spin–orbit coupling, which would split Ta 5d."], "values": {"filled_shells": {"Ta 5d": {"electrons_per_atom": 4.0, "centre_eV": -1.99, "lower_mark_eV": -4.3, "upper_mark_eV": -0.4}, "Nb 4d": {"electrons_per_atom": 4.3, "centre_eV": -1.91, "lower_mark_eV": -3.9, "upper_mark_eV": -0.4}, "Pd 4d": {"electrons_per_atom": 9.1, "centre_eV": -3.74, "lower_mark_eV": -4.8, "upper_mark_eV": -1.8}}, "states_at_the_fermi_level_per_eV_per_atom": 0.84, "mean_states_per_eV_per_atom_in_ranges_from_the_fermi_level": {"−1.5 to 0 eV": 1.15, "−0.3 to 0 eV": 0.89, "0 to 0.3 eV": 0.84, "0 to 1.5 eV": 0.73}, "shares_at_the_fermi_level_percent": {"Nb 4d": 44, "Ta 5d": 35, "Pd 4d": 8, "the rest": 14}, "states_at_the_fermi_level_per_eV_per_atom_of_its_element": {"Ta 5d": 0.8, "Nb 4d": 0.81, "Pd 4d": 0.37}}, "structure": {"cell": {"a": 2.789, "b": 7.144, "c": 9.704, "alpha": 92.09, "beta": 95.64, "gamma": 97.22}, "sites": [["Ta", "2i", 0.1846, 0.6415, 0.9128], ["Ta", "2i", 0.2642, 0.4561, 0.3655], ["Nb", "1a", 0, 0, 0], ["Nb", "2i", 0.1032, 0.8207, 0.4583], ["Nb", "2i", 0.4416, 0.0942, 0.2683], ["Pd", "2i", 0.3712, 0.2781, 0.8153]], "relaxed_in": "r²SCAN", "starting_structure": "a calculated one from the Alexandria database"}, "ground_state": {"method": "r²SCAN", "program": "our DFT code", "energy_above_hull_meV_per_atom": 79, "magnetic_order": "none"}, "notes_on_the_results": {"notes": ["Within 1.5 eV of the Fermi level the density of states, per eV and atom and averaged over about 0.1 eV, is highest (1.48) at the lower end of that range. Within 1.5 eV of the Fermi level it is lowest (0.52) at the upper end of that range."]}, "run_times": {"this_property": ["Our DFT code, r²SCAN single point with density of states (11 atoms, 260 k-points, 1,680-point k-mesh for the density of states): 2.0 min on 16 vCPUs (Intel Xeon)."]}}